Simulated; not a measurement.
{"formula": "RhSn4S8", "space_group": "R-3m", "property": "a calculation that gave no result", "of": {"calculation": "a calculation of field gradients", "settings": {"element": "S", "spin_orbit": false}}, "method": {"name": "a calculation of field gradients, for the crystal as relaxed in r²SCAN", "program": "dft"}, "caution": "The crystal's structure or ground state is in some doubt; see the notes after the results.", "structure": {"cell": {"a": 7.471, "c": 17.937}, "sites": [["Rh", "3a", 0, 0, 0], ["Sn", "3b", 0, 0, 0.5], ["Sn", "9d", 0.5, 0, 0.5], ["S", "6c", 0, 0, 0.2488], ["S", "18h", 0.152, 0.848, 0.0805]], "relaxed_in": "r²SCAN", "starting_structure": "a calculated one from the Alexandria database"}, "ground_state": {"method": "r²SCAN", "program": "dft", "energy_above_hull_meV_per_atom": 56, "magnetic_order": "ferromagnetic"}, "notes_on_the_results": {"notes": ["The electrons settled in another state when they were calculated again.", "The remaining notes are on the crystal's structure and ground state.", "DFT often gives a metal weak moments that the real one lacks, so this one's may not be real.", "The moments vanish in a run with spin–orbit coupling, so the magnetic order that is given may exist only without it."]}, "run_times": {"this_calculation": ["r²SCAN single point with electric field gradients, 2 runs (13 atoms, 9×9×9 k-mesh, spin-polarised): 44 to 47 s each on 16 vCPUs (AMD EPYC)."]}}